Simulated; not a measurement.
{"formula": "InGaS3", "space_group": "Cmc2_1", "property": "point defect", "of": {"defect": "S vacancy", "site": ["S", "4a", 0, 0.0646, 0.7064]}, "method": {"name": "r²SCAN+rVV10 supercell at one k-point, searched from several starting structures in PBEsol, corrected for its size, and set against HSE06's band edges", "program": "VASP 6.6.1, with our DFT code for the band edges and the permittivity, and pydefect 0.10.1 for the correction", "known_error": "Seven anion vacancies' levels were 0.6 eV from measured ones on average; formation energies were 0.5 eV off for Schottky and Frenkel pairs, nearly all in halides, and a like calculation of neutral oxygen vacancies was 0.8 eV off."}, "notes": ["Charges from +2 to −2 were calculated, in a supercell of 50 atoms whose images lie 9.7 Å apart. There, at one mean-value k-point, away from Γ, VASP relaxed 16 defect structures with PBEsol, and then, with r²SCAN+rVV10, the best at each charge that the defect held. A relaxation stops, often at its first step in the second functional, once it is predicted to gain under 4 meV more in the first or 8 meV in the second, and that gain is counted. One that runs out of steps may have up to 50 meV left. The size correction (after Kumagai and Oba) uses a static permittivity of 6.7 to 12.6 by axis. Of three sites it is on the one that is lowest at a charge of +2, by 0.07 and 0.29 eV in PBEsol. Its other charges were started only there, and on another site its levels may differ.", "The remaining notes are on the crystal's structure and ground state.", "The gap in r²SCAN+rVV10 is typically 20 to 30% too narrow, by our tests."], "caution": "Some of these results are doubtful; see the notes after them.", "structure": {"cell": {"a": 3.763, "b": 19.235, "c": 6.157}, "sites": [["In", "4a", 0, 0.1667, 0], ["Ga", "4a", 0, 0.3856, 0.0555], ["S", "4a", 0, 0.0646, 0.7064], ["S", "4a", 0, 0.2797, 0.2402], ["S", "4a", 0, 0.3969, 0.6948]], "relaxed_in": "r²SCAN+rVV10", "starting_structure": "a calculated one from the Materials Project"}, "values": {"host_band_gap_eV": 2.77, "stable_charges": [2, 0, -1, -2], "further_charges_may_be_stable": true, "transition_levels": [{"charges": "+2/0", "above_valence_band_eV": 1.57, "below_conduction_band_eV": 1.2}, {"charges": "0/-1", "above_valence_band_eV": 2.47, "below_conduction_band_eV": 0.3}, {"charges": "-1/-2", "above_valence_band_eV": 2.54, "below_conduction_band_eV": 0.23}], "formation_energy_with_fermi_level_at_valence_band_top_eV": {"+2": -1.21, "+1": 0.69, "0": 1.93, "-1": 4.4, "-2": 6.94}, "formation_energy_with_fermi_level_in_mid_gap_eV": 1.56, "growth_for_these_energies": {"favours_the_defect": "most", "chemical_potentials_from_elements_at_0_K_eV": {"S": -1.05}, "in_equilibrium_with": ["solid GaS from the Materials Project", "solid InS from the Materials Project"]}, "opposite_growth": {"chemical_potentials_from_elements_at_0_K_eV": {"S": 0.0}, "in_equilibrium_with": ["elemental S"], "adds_to_formation_energy_eV": 1.05}, "unpaired_electrons": {"+2": 0, "0": 0, "-1": 1, "-2": 0}, "capture_of_a_carrier": {"charge_before": 1, "captures": "electron", "zero_phonon_line_eV": 1.53, "relaxation_energy_eV": 1.05, "mean_phonon_energy_meV": 15, "huang_rhys_factor": 68.2, "classical_barrier_to_nonradiative_capture_eV": 0.06, "emission_peak_if_radiative_eV": null, "emission_width_at_300_K_eV": null}}, "ground_state": {"method": "r²SCAN+rVV10", "program": "our DFT code", "energy_above_hull_meV_per_atom": 0, "magnetic_order": "none"}, "notes_on_the_results": {"notes": ["Aligned by the mean electrostatic potential, HSE06's valence-band top lies 0.38 eV below r²SCAN+rVV10's, and its conduction-band bottom 0.14 eV above r²SCAN+rVV10's, whose gap is 2.26 eV with the supercell's settings. Unless it is said below, a deep level stays put while those edges move, so its depth changes by that edge's shift.", "The level (+2/0) takes more than one electron at once (negative U), and there the charge +1 lies 0.33 eV higher.", "At a charge of +2, its 2 nearest Ga (at first 2.31 Å away) move about 0.6 Å outwards, and its nearest In (at first 2.67 Å away) moves about 0.25 Å outwards. At a charge of 0, its 2 nearest Ga (at first 2.31 Å away) move about 0.35 Å inwards, and its nearest In (at first 2.67 Å away) moves about 0.35 Å outwards. At a charge of −1, with one unpaired electron and 42% of the atoms' spin on two Ga, one In atom nearby moves 1.5 Å towards the site, and then has 4 S at 2.63 to 3.20 Å and 2 Ga at 2.81 Å. At a charge of −2, one In atom nearby moves 1.8 Å towards the site, and then has 2 Ga at 2.66 Å and 3 S at 2.71 to 3.15 Å.", "At a charge of +1 the defect can capture an electron from the conduction-band bottom, which frees 1.53 eV. The atoms then move, by 7.5 amu^½ Å in mass-weighted distance, and give 1.05 eV to phonons, so the emission peaks at 0.49 eV. Of that relaxation, 0.11 eV is the correction for the cell's size, mostly for the ions' polarisation beyond it. The motion and its forces are only those within the cell. By the forces that set off that motion, the phonons' mean energy is 15 meV, and so the Huang–Rhys factor is 68. That makes the band 0.30 eV wide at half its height in the cold, and 0.56 eV at 300 K. The two states' parabolas cross 0.06 eV up, which is the classical barrier to capture without light. Any error in HSE06's gap passes into these energies. This capture is at the level (+1/0), 1.24 eV above the valence-band top and 1.53 eV below the conduction-band bottom. That isn't among the levels above, since the state at a charge of +1 misses being stable by 0.33 eV where it comes nearest. In that state, with one unpaired electron and 48% of the atoms' spin on two Ga, its 2 nearest Ga (at first 2.31 Å away) move about 0.15 Å outwards, and its nearest In (at first 2.67 Å away) moves about 0.25 Å outwards. Stiff modes rule the phonons' mean energy, so the Huang–Rhys factor is a lower bound. By these energies so much of what the capture frees goes to phonons that it would hardly give light, so its peak and width are only for information. In our tests in GaN, this method's emission peaks were 0.15 to 0.9 eV too low.", "That near the conduction-band bottom, and at so high a charge, (−1/−2) may not lie in the gap at all, given the error of the correction for the cell's size.", "A separate search, for the crystal's doping limits, found this defect lower, with a formation energy at the valence-band top of 3.71 eV at a charge of −1 and 6.18 eV at −2, though perhaps on another site. So a stable charge or a level may be missing or wrong here.", "With the Fermi level less than 0.60 eV above the valence-band top its energy is below zero, so it would form until it had pushed the Fermi level back.", "The charge −1 is stable by only 0.03 eV, which is within this method's error, so it may not be stable at all. Only the nearest neighbours are listed, so longer bonds may be left out. HSE06 often makes so wide a gap too narrow, by a few tenths of an eV or, in the widest, by over 2 eV, so levels may lie further from one edge or both than is given, and one just inside the true gap may be missed. The edges' error also passes into the formation energies of charged states, and of those with a shallow or localised carrier."]}, "run_times": {"this_property": ["Our DFT code, r²SCAN single point, 2 runs (10 atoms): 9 s (40 k-points) and 22 s (200 k-points) on 4 vCPUs (AMD EPYC).", "Our DFT code, r²SCAN single point with band energies, 3 runs (10 atoms): from 12 s (40 k-points, bands at 14 k-points) to 25 s (40 k-points, bands at 63 k-points) on 4 vCPUs (AMD EPYC), summing to 50 s.", "Our DFT code, HSE06 single point with band energies (10 atoms, 48 k-points, bands at 4 k-points): 66 s on 16 vCPUs (AMD EPYC).", "Our DFT code, r²SCAN DFPT Γ-point phonons, permittivity and Born charges with their ground state (10 atoms, 60 k-points, further k-points of its own for the field's response): 38 s on 16 vCPUs (AMD EPYC).", "pydefect, finite-size charge corrections, 17 runs: 2 to 3 s each on 4 vCPUs, summing to 43 s.", "Its runs, timed or not, include those on the perfect crystal, and any on an element, but not those behind its hull of competing phases."]}}